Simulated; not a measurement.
{"defect": "a vacancy of O", "place": "4.2 Å into the amorphous SiO₂ from interface 1, strained Si₀.₅Ge₀.₅(001) under SiO₂", "stack": "SiO₂ on strained Si₀.₅Ge₀.₅(001)", "series": ["the O vacancy in a stack of SiO₂ on strained Si₀.₅Ge₀.₅(001), by its depth at interface 1, strained Si₀.₅Ge₀.₅(001) under SiO₂"], "model": "The clean cell has 208 atoms and is 10.9 × 10.9 Å in the plane. It repeats 18 Å of Si₀.₅Ge₀.₅ and 12 Å of amorphous SiO₂, with no vacuum. In the plane the Si₀.₅Ge₀.₅ has r²SCAN's lattice constant of Si (a = 5.444 Å). The alloy is ordered, but its atoms that bond to the film's anions are all Si, and so are those that bear H. Its band edges are those of a 16-atom cell, which in r²SCAN lay within 0.06 eV (about 10% of the gap) of the mean of six random 64-atom ones. The film is one small, fully bonded network of about 2.2 g/cm³, which stands in for the glass. The channel's atoms with one, two and three bonds to O number 2, 5 and 2 at interface 1, and 2, 5 and 0 at interface 2. The cell has the bonds of a model of SiO₂ on Si(001). That is one of 48 networks that were annealed by switching bonds under a model of springs, with six H atoms on chosen sorts of site. The learned potential PET-MAD relaxed the lowest, and r²SCAN chose among eight for a low energy, a clean gap, a small field in the channel and a usual density. The cell was aged until 47 anneals and pushes with PET-MAD proposed nothing that r²SCAN put 0.01 eV lower. r²SCAN then relaxed its atoms and its period. A real interface has many local structures, and this is only one. The disorder of so small a cell leaves a built-in field of about 0.5 V/nm in the film, in HSE06, which shifts its levels with depth.", "method": "Plane-wave PAW DFT in our DFT code, with waves that fade out about a cutoff of 510 eV and end at 561, the one k-point (¼, ¼, ¼) and 0.01 eV of Gaussian smearing. The meta-GGA r²SCAN and the screened hybrid HSE06 each relaxed all the atoms, at a fixed lattice. The learned potential PET-MAD, which knows no charge, relaxed 48 starts near this site and proposed 14 forms. Rough neutral single points, and then the relaxed states' orbitals, suggested which charges could be stable with the Fermi level between about -1.6 and 2.5 eV on HSE06's scale below. No charge past ±4 was tried, nor past ±2 in a cell that differs from the clean one only by an O atom or an added H. r²SCAN relaxed the likeliest forms, and some that were built by rule, with the charge +2, +1 or 0. In each charge that it held, it also relaxed any new form among the lowest two that another learned potential found from those forms and 32 or more distortions. That search had two rounds, whose starts and forms are counted together, repeats included. The second had more and other distortions, and handed up to twice as many forms to r²SCAN. HSE06 relaxed the lowest of them and further starts, with the charge 0. Each charge's lowest state was then solved again, in every functional, with a free spin and a search for lower electronic states. A charge counts only if it stays at the defect. Its periodic images are removed by this study's own solution of Komsa and Pasquarello's model, with a Gaussian charge and a fitted dipole between layers of calculated permittivity, lined up at the far atoms. As a check, HSE06 relaxed each state again in a cell of twice the area, without that search. A layer's band edges are calculated apart, in the same functional on a k-mesh, and lined up by the potential at its inner atoms. They are the bulk material's, and lack a thin layer's confinement, though a monolayer's are those of the lone sheet. A crystal's have r²SCAN's shift from spin–orbit coupling, which nothing else has, and a glass's lie in the tails of its bands. No energy has vibrations or temperature.", "known_errors": "Against 10 measured levels of dangling bonds at Si and SiC under SiO₂, HSE06 was 0.58 eV off on average (28% of the gap). That failed our check, as it did no better between like cases than predicting no change. On Si its +1/0 levels were on average 0.31 eV too low (28%), and its 0/−1 levels 0.13 eV too high (12%). On SiC those of a C adatom over a second-layer C, which may not be the measured centre, were 2.01 eV too high (62%). Against 46 measured levels of main-group defects in bulk crystals, placed in the middle of such stacks' channels, HSE06 gave a value for 43, and was 0.13 eV off on average (7% of the gap). That missed our marks, but beat predicting no change between like cases. Against 24 measured levels of transition metals placed likewise, HSE06 was 0.18 eV off on average (13% of the gap). That passed our check. Against 9 measured levels in insulators, which are less surely assigned, HSE06 gave a value for 7, and was 0.54 eV off on average (8% of the insulator's calculated gap), mostly too low. That missed our marks, but beat predicting no change between like cases. Against 36 measured valence offsets at insulators, HSE06 was 0.73 eV off on average (36% of their size), mostly too low. That missed our marks, but beat predicting no change between like cases. HSE06's isotropic hyperfine couplings were a median of 22% from 9 measured ones. That missed our marks, but beat predicting no change between like cases. This stack's HSE06 barrier for electrons from Si₀.₅Ge₀.₅ into amorphous SiO₂, as a mean over its interfaces, is 0.70 eV (23%) under one laboratory's measurement. A 4×4 k-mesh moved r²SCAN's formation energies of seven defects by up to 0.03 eV (about 1%) in a stack on Si that is 12 Å wide, and a Si vacancy's by 0.18 eV (about 5%) in one of 11 Å. The search for forms had one round unless the method says two, and it can miss a lower one, above all in a glass. After one round, a harder search put some charge over 0.1 eV lower in r²SCAN in 18 of 70 random defects, by 0.55 eV on average (19% of those formation energies) and up to 1.3. After two, a third round did so in 8 of 50 others, by 0.47 eV on average (23% of those formation energies) and up to 1.0. A state with fewer than two unpaired electrons had our DFT code's light search for lower electronic states, and its standard one lowered none of 180 such states. In 139 defects, VASP's r²SCAN levels on the same structures differed by 0.02 eV on average (0.8% of the first layer's HSE06 gap).", "notes": ["Other charges were tried only in r²SCAN, which gave none that HSE06 took up. This cell can't show a shallow level.", "The defect may have further levels in its own layer's wider gap, since a charge whose orbital lies in the bands of Si₀.₅Ge₀.₅ can't be kept on it here."], "conventions": "Edges, levels and orbitals count from each functional's own valence edge of Si₀.₅Ge₀.₅, where that layer comes nearest to the defect. A formation energy has the Fermi level there, and exchanges atoms with O₂ molecules. Atoms keep their numbers in the clean stack. The near atoms' places count from the defect's centre, with z across the layers. Each is at its periodic image nearest that, so a bond may cross the cell's edge. An IAO charge is an atom's charge in our DFT code's intrinsic atomic orbitals.", "the_site_in_the_clean_stack_in_HSE06": {"atoms": [{"atom": "O198", "bonds_angstrom": ["Si 1.609", "Si 1.611"], "bond_angles_degrees": [147.1], "iao_charge": -0.93}], "distances_between_its_neighbours_angstrom": [3.09]}, "band_edges_eV": {"HSE06": {"Si₀.₅Ge₀.₅": {"valence": 0.0, "conduction": 0.74}, "amorphous SiO₂": {"valence": -4.25, "conduction": 3.23}}, "HISS": {"Si₀.₅Ge₀.₅": {"valence": 0.0, "conduction": 0.98}, "amorphous SiO₂": {"valence": -4.79, "conduction": 3.76}}, "TASK": {"Si₀.₅Ge₀.₅": {"valence": 0.0, "conduction": 0.72}, "amorphous SiO₂": {"valence": -4.05, "conduction": 4.45}}, "r²SCAN": {"Si₀.₅Ge₀.₅": {"valence": 0.0, "conduction": 0.42}, "amorphous SiO₂": {"valence": -3.63, "conduction": 2.74}}, "G₀W₀ from HSE06, in the bulk crystal, on HSE06's scale, with no like correction to the defect's levels": {"known_error": "G₀W₀'s edges aren't shown to be better than the hybrids'. It has no vertex terms or vibrations, its gap of Si is 1.41 eV, or 26% over the 1.12 measured at room temperature, and a start from r²SCAN made seven crystals' gaps 6 to 15% narrower.", "Si₀.₅Ge₀.₅": {"valence": -0.55, "conduction": 0.43}}}, "lowest held charges as the Fermi level rises through the gap of Si₀.₅Ge₀.₅": {"HSE06": ["0"], "HISS": ["0"], "TASK": ["0"], "r²SCAN": ["0"]}, "charge_states": [{"charge": "0", "formation_energy_eV": {"HSE06": 5.36, "HISS": 5.8, "r²SCAN": 5.52}, "in_HSE06": {"net_spin_moment_mu_B": 0, "atoms": [{"atom": "Si117", "bonds_angstrom": {"O183": 1.628, "O206": 1.638, "O200": 1.641, "Si137": 2.42}, "bond_angles_degrees": [103.6, 104.5, 106.6, 107.7, 109.2, 124.1], "iao_charge": 1.38, "iao_charge_in_the_clean_stack": 1.83}, {"atom": "Si137", "bonds_angstrom": {"O193": 1.636, "O201": 1.64, "O153": 1.641, "Si117": 2.42}, "bond_angles_degrees": [94.1, 104.7, 109.7, 111.9, 112.2, 124.0], "iao_charge": 1.4, "iao_charge_in_the_clean_stack": 1.85}], "distances_across_the_defect_angstrom": {"Si117–Si137": 2.42}, "new_bonds_angstrom": {"Si117–Si137": 2.42}, "largest_move_of_a_host_atom_angstrom": {"within 5 Å": 0.36, "beyond": 0.3}, "included_correction_for_periodic_images_eV": 0.0, "near_atoms_angstrom": {"Si117": [-0.65, 0.86, -0.72], "Si137": [1.22, -0.41, 0.14], "O183": [-2.21, 0.54, -0.37], "O193": [1.14, -1.98, 0.59], "O153": [1.96, 0.35, 1.4], "O201": [2.1, -0.28, -1.24], "O206": [-0.32, 2.41, -0.32], "O200": [-0.6, 0.77, -2.36], "O168": [-1.94, -1.46, 1.19], "Si126": [-3.05, -0.61, 0.37], "Si119": [-1.57, -1.59, 2.75], "Si132": [0.61, -3.16, 1.58], "O164": [-1.39, -0.12, 3.36], "O180": [-0.21, -2.45, 2.78], "Si125": [2.47, -0.65, -2.79], "Si135": [0.2, 3.67, -1.21], "Si105": [-0.14, 1.82, -3.54]}}, "change of HSE06's formation energy in a cell of twice the area, eV": 0.0, "higher_forms_without_the_electronic_search": {"r²SCAN": [{"eV_higher": 1.22, "net_spin_moment_mu_B": 0, "new_bonds_angstrom": {"Si100–O200": 1.65, "Si105–Si117": 2.44, "Si117–Si137": 2.42}, "broken_bonds_angstrom": {"Si100–Si105": 2.96, "Si117–O200": 3.36}}]}}], "to_add_to_HSE06's_formation_energies_eV": {"with O from amorphous SiO₂ that is in equilibrium with the element Si": -4.29}, "charges_tried_and_not_held": {"r²SCAN": {"+2": "a hole lay in the stack's own filled states, wholly or in part"}}, "agreement_of_the_functionals": {"formation_energies_of_one_sign": "1 of 1"}, "run_times": ["r²SCAN relaxation in our DFT code, 15 runs (207 to 208 atoms): 57 to 589 s each on 16 vCPUs (AMD EPYC, Intel Xeon).", "search of the defect's forms with the learned potential PET-MAD, 2 runs (207 atoms): 268 to 335 s each on 16 vCPUs (AMD EPYC).", "r²SCAN single point with a search for lower states in our DFT code, 5 runs (207 to 208 atoms): 113 to 599 s each on 16 vCPUs (AMD EPYC, AMD EPYC 9755, Intel Xeon).", "r²SCAN rough single points on the proposed forms in our DFT code, 2 runs (207 atoms): 93 to 107 s each on 16 vCPUs (Intel Xeon 6975P-C).", "relaxations with a learned potential, and not DFT, 4 runs (207 atoms): 5 to 8 s each on one shared H100.", "HSE06 relaxation in our DFT code, 2 runs (207 to 208 atoms): 292 to 296 s each on 16 vCPUs (AMD EPYC).", "HSE06 single point with a search for lower states in our DFT code (208 atoms): 31 s on one H200.", "HSE06 single point with a search for lower states in our DFT code (207 atoms): 33 s on one H100.", "HISS single point with a search for lower states in our DFT code, 2 runs (207 to 208 atoms): 49 to 64 s each on one H100.", "TASK single point with a search for lower states in our DFT code (207 atoms): 12 s on one H100.", "TASK single point with a search for lower states in our DFT code (208 atoms): 99 s on 16 vCPUs (AMD EPYC).", "r²SCAN relaxation in our DFT code (208 atoms): 20 s on one H100.", "HSE06 relaxation in our DFT code (416 atoms): 37 s on one H200.", "HSE06 relaxation in our DFT code (415 atoms): 39 s on one H100."]}